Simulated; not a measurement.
{"formula": "SrBi2O6", "space_group": "P-31m", "property": "core-level shift in X-ray photoemission", "of": {"line": "Bi 4f", "reference": "bismuth, in space group 166"}, "method": {"name": "r²SCAN without spin–orbit coupling, with a core electron taken out of one atom in a supercell of 54 atoms, and the valence electrons relaxed (ΔSCF). Our own script subtracts the reference crystal's result", "program": "VASP 6.6.1, with our DFT code and pydefect 0.10.1 for a charged supercell's images", "known_error": "In our tests on 16 lines of oxides with a gap, 11 shifts were 0.4 to 1.5 eV above the measured ones, by 1.1 on average, and the others, which were Ti's and those of the narrow-gap Bi₂O₂Se, were up to 0.8 below them."}, "notes": ["The hole leaves the supercell charged. The screening part includes a correction of +0.52 eV for its periodic images, with the electrons' permittivity of 3.2 to 4.5 that our DFT code gives in r²SCAN.", "Counted from the valence band's top, as the known error's measurements of such crystals are too, a shift tells as much of that top as of the atom's charge. Counted from the Fermi level, as most spectra are, the line would lie higher by up to that top's real distance from the conduction band. The top is r²SCAN's, whose error differs between kinds of state, so a small shift between two crystals with unlike tops may be the functional's.", "A positive shift is a higher binding energy than the reference's. The initial-state part is from the level's depth in the ground state, and the screening part is positive where the hole is screened less well than in the reference. Satellites, vibrations and surfaces are left out.", "The level's depth is from the crystal's own cell, and the screening part from two runs of the supercell with the same settings, with the hole and without. There the hole's atom is a species of its own, and the others may have softer PAW files.", "The reference was calculated at its measured structure.", "The remaining notes are on the crystal's structure and ground state.", "The gap in r²SCAN is typically 20 to 30% too narrow, by our tests."], "caution": "Some of these results are doubtful; see the notes after them.", "values": {"binding_energy_from_the_valence_band_top_eV": 156.43, "binding_energy_shift_eV": -0.57, "initial_state_part_eV": -1.89, "screening_part_eV": 1.32, "counted_from": "the valence band's top", "reference_counted_from": "the Fermi level"}, "structure": {"cell": {"a": 5.571, "c": 5.368}, "sites": [["Sr", "1a", 0, 0, 0], ["Bi", "2d", "1/3", "2/3", 0.5], ["O", "6k", 0.3707, 0, 0.283]], "relaxed_in": "r²SCAN", "starting_structure": "a measured one from the Crystallography Open Database"}, "ground_state": {"method": "r²SCAN", "program": "our DFT code", "energy_above_hull_meV_per_atom": 21, "magnetic_order": "none"}, "notes_on_the_results": {"notes": ["In the supercell of the reference, bismuth, the hole raises the Fermi level by 0.3 eV, so these energies may all be too low by up to that much.", "The remaining notes are on the crystal's structure and ground state.", "Learned potentials relaxed some other structures of this formula and put them higher, and DFT didn't calculate them, so one may still be lower."]}, "run_times": {"this_property": ["Our DFT code, r²SCAN DFPT permittivity and Born charges with their ground state (9 atoms, 150 k-points, 288-point k-mesh for the field's response in a reduced basis): 52 s on 16 vCPUs (AMD EPYC).", "pydefect, image-charge correction: 2 s on 4 vCPUs (AMD EPYC).", "Its runs, timed or not, include those on its reference."]}}